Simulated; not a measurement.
{"formula": "BaZn2V2O8", "space_group": "R-3", "property": "Bader charges", "method": {"name": "r²SCAN, with Bader's analysis of the density", "program": "our DFT code", "known_error": "In our tests on over 100 crystals, our DFT code's and VASP's mean charges of an element differed by 0.01 e in the median, and by about 0.3 e at most, in perchlorates, where our DFT code's match a calculation with all the electrons."}, "notes": ["Sites are numbered by element in the order of the structure's list, and are given only where an element's atoms differ by 0.05 e or more.", "A Bader charge is not an oxidation state: in a salt it's usually smaller, and in an alloy it also counts how the atoms share the space.", "Our own script averages the atoms' charges, and gives any maximum of the density on a bond between two like atoms of a non-metal or metalloid to those atoms.", "The remaining notes are on the crystal's structure and ground state.", "In our tests on thirteen oxides of pentavalent V, the gap in r²SCAN was from 13% narrower than the measured one to 30% wider, and more often wider."], "structure": {"cell": {"a": 5.072, "c": 22.479}, "sites": [["Ba", "3a", 0, 0, 0], ["Zn", "6c", 0, 0, 0.1724], ["V", "6c", 0, 0, 0.4236], ["O", "6c", 0, 0, 0.3498], ["O", "18f", 0.0006, 0.3482, 0.7799]], "relaxed_in": "r²SCAN", "starting_structure": "a calculated one from the Open Quantum Materials Database"}, "values": {"mean_charges_e": {"Ba": 1.68, "Zn": 1.42, "V": 2.23, "O": -1.12}, "charges_of_unlike_sites_e": {"O1": -1.03, "O2": -1.15}, "mean_basin_volumes_Å3": {"Ba": 24.0, "Zn": 8.4, "V": 7.4, "O": 13.9}}, "ground_state": {"method": "r²SCAN", "program": "our DFT code", "energy_above_hull_meV_per_atom": 0, "magnetic_order": "none"}, "run_times": {"this_property": ["Our DFT code, r²SCAN single point with Bader charges (13 atoms, 256 k-points): 18 s on 4 vCPUs (AMD EPYC)."]}}